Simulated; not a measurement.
{"formula": "BaLaAuTeSe2", "space_group": "Cmcm", "property": "point defect", "of": {"defect": "V on La's site"}, "method": {"name": "HSE06 supercell at one k-point, with the atoms held where r²SCAN+rVV10 left them after a search in PBEsol, and corrected for its size", "program": "VASP 6.6.1, with our DFT code for the band gap and the permittivities, and pydefect 0.10.1 for the correction", "known_error": "Twelve levels of V to Ni in five semiconductors, none an oxide or halide, lay 0.2 eV too near the valence band on average and up to 0.75."}, "notes": ["Charges from +2 to −2 were calculated, in a supercell of 48 atoms whose images lie 9.8 Å apart. There, at one mean-value k-point, away from Γ, VASP relaxed 29 defect structures with PBEsol, and then, with r²SCAN+rVV10, the best at each charge that the defect held. A relaxation stops, often at its first step in the second functional, once it is predicted to gain under 4 meV more in the first or 8 meV in the second, and that gain is counted. One that runs out of steps may have up to 50 meV left. The size correction (after Kumagai and Oba) uses a static permittivity of 12.3 to 19.6 by axis.", "Only the nearest neighbours are listed, so longer bonds may be left out.", "The remaining notes are on the crystal's structure and ground state.", "The gap in r²SCAN+rVV10 is typically 20 to 30% too narrow, by our tests."], "caution": "Some of these results are doubtful; see the notes after them.", "values": {"host_band_gap_eV": 1.76, "stable_charges": [0, -1], "transition_levels": [{"charges": "0/-1", "above_valence_band_eV": 0.43, "below_conduction_band_eV": 1.33}]}, "structure": {"cell": {"a": 4.371, "b": 14.642, "c": 11.563}, "sites": [["Ba", "4c", 0, 0.2272, 0.25], ["La", "4a", 0, 0, 0], ["Au", "4c", 0, 0.5272, 0.25], ["Te", "4c", 0, 0.9084, 0.25], ["Se", "8f", 0, 0.3656, 0.5664]], "relaxed_in": "r²SCAN+rVV10", "starting_structure": "a calculated one from the Open Quantum Materials Database"}, "ground_state": {"method": "r²SCAN+rVV10", "program": "our DFT code", "energy_above_hull_meV_per_atom": 62, "magnetic_order": "none"}, "notes_on_the_results": {"notes": ["VASP then ran HSE06 on six of the defect's structures and on the perfect cell, with the atoms held. Those are the states that were stable in r²SCAN or might become so, with any other spin that lay lowest in PBEsol but that neither of the two could hold, and the hybrid hasn't tested any other charge. The valence-band top is the perfect cell's highest level, moved by r²SCAN's step from its k-point to the true top, and the gap of 1.8 eV is HSE06's by our DFT code. These values leave out spin–orbit coupling, which narrows the ground state's gap by 0.08 eV.", "As the Fermi level rises through the gap, the defect's charge goes from 0 to −1. (0/−1) lies 0.43 eV above the valence-band top and 1.33 eV below the conduction-band bottom. No positive state was found to be stable in the gap (though the crossing (+1/0) lies only 0.33 eV inside the valence band).", "Counting from the valence-band top, the study from r²SCAN+rVV10's energies, in the same gap, has (+1/0) at 0.02 eV; (0/−1) at 0.56 eV.", "At a charge of 0, with two unpaired electrons and 91% of the atoms' spin on one V, it has 4 Se at 2.69 Å, 2 Te at 2.89 Å and 4 Au at 3.76 to 3.83 Å, where La had 4 Se at 3.04 Å, 2 Te at 3.19 Å and 4 Au at 3.65 Å. At a charge of −1, with three unpaired electrons and 96% of the atoms' spin on one V, it has 4 Se at 2.84 Å, 2 Te at 2.91 Å and 4 Au at 3.79 to 3.84 Å, where La had 4 Se at 3.04 Å, 2 Te at 3.19 Å and 4 Au at 3.65 Å.", "In HSE06 some of the charge is in a band at a charge of −2, so that state is left out.", "Where V has a partly filled d or f shell, its levels are less sure, since its structures and spins come from semilocal functionals, and a hybrid too can misplace such a shell. Much of the conduction-band bottom lies on La, whose 4f levels r²SCAN+rVV10 misplaces, so the defect's levels are less sure than usual."]}, "run_times": {"this_property": ["Our DFT code, r²SCAN single point, 2 runs (12 atoms): 12 s (24 k-points) and 22 s (120 k-points) on 4 vCPUs (AMD EPYC).", "Our DFT code, r²SCAN single point with band energies (12 atoms, 24 k-points, bands at 57 k-points): 11 s on 16 vCPUs (AMD EPYC).", "Our DFT code, r²SCAN single point with band energies (12 atoms, 24 k-points, bands at 12 k-points): 21 s on 4 vCPUs (AMD EPYC).", "Our DFT code, HSE06 single point with band energies (12 atoms, 48 k-points, bands at 1 k-point): 3.9 min on 16 vCPUs (AMD EPYC).", "Our DFT code, r²SCAN single point with band energies (12 atoms, 81 k-points, bands at 4 k-points): 19 s on 4 vCPUs (AMD EPYC).", "Our DFT code, r²SCAN DFPT Γ-point phonons, permittivity and Born charges with their ground state (12 atoms, 80 k-points, further k-points of its own for the field's response): 1.8 min on 16 vCPUs (AMD EPYC).", "pydefect, finite-size charge corrections, 32 runs: 2 to 4 s each on 4 vCPUs, summing to 80 s.", "Its runs, timed or not, include those on the perfect crystal, and the semilocal search for the defect's structures."]}}